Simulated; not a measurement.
{"fragment": "Al(N(CH3)2)3", "formula": "AlC6H18N3", "face": "Al₃Ti(110)", "about": "Part of a network of reactions for the thermal atomic layer deposition of Al3Ti on itself. The slab was cut from the crystal at rev-vdW-DF2's lattice (a = 3.833, c = 8.610 Å), and is 8.1 Å thick, with its lowest 57% of atoms held and Al outermost. In rev-vdW-DF2 it had the lowest surface energy of 23 endings of 9 low-index faces that aren't polar, each in its smallest cell, at chemical potentials midway between those of the film's equilibria with its two neighbouring solids. In rev-vdW-DF2's tests of this slab with Cl, CO and an adatom, a finer k-mesh than the energies' moved an energy of adsorption by up to 0.03 eV (1.9%), a wider cell (where the site was the same) by 0.007 eV (0.5%), and more held layers by 0.07 eV (4.5%), where the percentages are of those energies' mean size.", "method": "Plane-wave PAW DFT. rev-vdW-DF2 made the structures and vibrations, from starts that learned potentials proposed, and r²SCAN+rVV10, optB88-vdW and RPBE are single points on those structures. optB88-vdW is close kin to rev-vdW-DF2, so their agreement shows little, and RPBE has no dispersion, so it binds large fragments too weakly. A star marks what is adsorbed. Each fragment is alone in its cell on a clean face, where a film that grows is crowded and rough. Energies are electronic, with no zero-point energy unless they say so. The slab is Al88Ti24, with its lowest 64 atoms held, in a cell of 1.87 nm² by 27.5 Å, with a dipole correction. Its k-mesh is 2×2 shifted for structures and 2×2 shifted for energies, which are extrapolated from a Gaussian smearing of 0.2 eV. Each energy had a search for lower electronic states. rev-vdW-DF2's also tested for a magnet, and the other methods have spin only where it found one. Free molecules and solids were relaxed in rev-vdW-DF2 too, in cells and meshes of their own, and each method has one cutoff for them and the slab. Atoms count as bonded within 1.22 times the sum of their covalent radii plus 0.1 Å, and hollows of different stacking aren't told apart. Wavenumbers are with the slab held still, so by the reduced mass the stretch of a bond to one of its atoms is too low, by up to about half where that atom is much the lighter.", "search": "The learned potential PET-MAD relaxed 64 starts, which were made by bringing the free molecule down onto the face, and as that could put its centre on the slab, 48 more that were docked. It then tried 32 changes to the lowest. Another learned potential relaxed 96 more starts. DFT relaxed 4 of the proposed structures.", "known_errors": ["Against 9 binding energies of H, O and small molecules on Ru, Rh and Ir, derived from measurements, the mean absolute error was 0.33 eV (29% of the mean size) in rev-vdW-DF2, 0.49 (43%) in r²SCAN+rVV10, 0.33 (29%) in optB88-vdW and 0.29 (25%) in RPBE. In rev-vdW-DF2, all of them were too strong. RPBE's error is mostly that of NH₃ and two alkanes, which it binds too weakly or not at all. In rev-vdW-DF2, 7 differences between them of over 0.2 eV (0.61 on average) were 25% off, and 100% had the right sign. So rev-vdW-DF2 missed our pass mark (0.2 eV and 25%, with differences under 50% off and 85% right in sign). Trends between faces are barely tested. No measured case had a halogen, a precursor or a large ligand, or was on Mo or a compound.", "In all 26 whole reactions that were checked against tabulated enthalpies (of metal halides, carbonyls and RuO₄), all four methods put the way from the gaseous precursor to the film too far uphill, by a mean 1.6 to 1.9 eV a molecule (47% to 57% of the mean size). Their spread doesn't show this error, and how it's shared among the steps is unknown.", "A random 75 early fragments were searched again, about three times as hard and from another seed. In rev-vdW-DF2 that found a state over 0.1 eV lower (3% of a mean formation energy) in 6 of them, by at most 0.8 eV. The larger ones among them had had about 50 to 65 starts on PET-MAD, where later ones have 112."], "adsorption_energy_eV": {"reaction": "Al(N(CH3)2)3(g) → Al(N(CH3)2)3*", "rev-vdW-DF2": -2.68, "r²SCAN+rVV10": -2.85, "optB88-vdW": -2.7, "RPBE": -0.92, "range": "1.93 eV, 84% of their mean size (0.17 eV without RPBE)", "signs": "agree"}, "formation_energy_eV": {"reaction": "Al(solid) + 6 CH4(g) + 3 NH3(g) → Al(N(CH3)2)3* + 7.5 H2(g)", "rev-vdW-DF2": 2.3, "r²SCAN+rVV10": 2.87, "optB88-vdW": 1.92, "RPBE": 5.53, "range": "3.61 eV, 114% of their mean size (0.95 eV without RPBE)", "signs": "agree"}, "desorption": {"about": "Whole, by detailed balance with an ideal gas, assuming that every collision sticks with no barrier, on 15 sites a nm². It may react sooner. The adsorbate's atoms vibrate harmonically on a rigid slab, with imaginary modes and those under 50 cm⁻¹ raised to that, which understates the entropy of what is loosely bound.", "°C": [200, 300, 400], "rev-vdW-DF2_zero_point_change_on_adsorbing_eV": 0.04, "free_energy_of_adsorption_at_10_Pa_eV": {"rev-vdW-DF2": [-1.11, -0.79, -0.47], "r²SCAN+rVV10": [-1.28, -0.96, -0.65], "optB88-vdW": [-1.14, -0.82, -0.5], "RPBE": [0.64, 0.96, 1.28]}, "log10_rate_constant_per_s": {"rev-vdW-DF2": [-8.0, -3.2, 0.2], "r²SCAN+rVV10": [-9.8, -4.7, -1.1], "optB88-vdW": [-8.3, -3.4, 0.0], "RPBE": [10.7, 12.2, 13.3], "range": [20.5, 16.9, 14.4], "range_without_RPBE": [1.8, 1.5, 1.3]}}, "in_rev-vdW-DF2": {"bonded": "Al to 4 Al and 1 Ti; N to 1 Al (×2)", "bonds_to_the_slab_Å": {"Al1–Al(s)": [2.88, 2.88, 3.15, 3.15], "Al1–Ti(s)": [2.93], "N15–Al(s)": [2.01], "N24–Al(s)": [2.01]}, "own_bonds_Å": {"Al1–N6": 1.84, "C2–N6": 1.44, "N6–C7": 1.45, "Al1–N15": 2.05, "C11–N15": 1.48, "N15–C16": 1.48, "Al1–N24": 2.05, "C20–N24": 1.48, "N24–C25": 1.48}, "bader_charge_e": -0.93, "bader_charges_e": {"Al1": 1.7, "C2": 0.35, "N6": -1.37, "C7": 0.35, "C11": 0.3, "N15": -1.48, "C16": 0.29, "C20": 0.29, "N24": -1.48, "C25": 0.3}, "work_function_eV": {"clean": 4.31, "with_it": 3.83}, "d_band_centre_of_the_bonded_atoms_when_clean_eV": 1.23, "largest_move_of_a_slab_atom_Å": 0.17, "wavenumbers_cm-1": "59 65 74 96 103 142 147 160 162 202 210 218 218 230 236 252 256 275 281 288 307 325 349 359 383 432 469 476 482 583 873 878 960 1013 1017 1050 1071 1073 1075 1082 1087 1117 1133 1135 1157 1191 1194 1244 1378 1382 1384 1399 1404 1405 1408 1409 1415 1417 1427 1432 1436 1448 1450 1456 1459 1469 2809 2824 2829 2847 2886 2889 2893 2894 2935 2940 2955 2957 2958 2967 2976 2978 2995 3010", "poses_and_their_eV_above_it_on_the_structures_mesh": [["Al to 4 Al and 1 Ti; N to 1 Al (×2)", 0.0], ["Al to 3 Al and 1 Ti; N to 1 Al (×3)", 0.33], ["Al to 2 Al and 1 Ti; N to 1 Al (×2)", 0.34]], "structure_Å": "Al1 0.00 0.00 1.68; C2 2.17 -1.71 2.82; H3 3.09 -1.30 3.29; H4 1.98 -2.70 3.29; H5 2.40 -1.89 1.76; N6 1.04 -0.82 2.95; C7 0.74 -0.58 4.35; H8 0.49 -1.52 4.89; H9 -0.12 0.10 4.46; H10 1.60 -0.12 4.89; C11 -2.88 0.16 2.84; H12 -2.56 0.37 3.87; H13 -3.85 -0.36 2.89; H14 -3.05 1.12 2.32; N15 -1.89 -0.66 2.12; C16 -1.85 -1.98 2.80; H17 -2.82 -2.50 2.68; H18 -1.65 -1.86 3.88; H19 -1.06 -2.62 2.39; C20 1.46 2.28 2.82; H21 1.73 3.35 2.70; H22 2.29 1.67 2.41; H23 1.38 2.05 3.89; N24 0.19 1.99 2.12; C25 -0.87 2.75 2.82; H26 -0.60 3.82 2.87; H27 -1.83 2.67 2.29; H28 -1.00 2.38 3.85; Ti(s) 0.15 -0.12 -1.25; Al(s) 2.53 0.68 -0.07; Al(s) -2.28 -0.90 0.17; Al(s) 0.35 2.43 0.17; Al(s) -0.09 -2.62 -0.07"}, "run_times": ["a search for a fragment's poses with the learned potential PET-MAD (140 atoms): 970 s on 16 vCPUs (AMD EPYC).", "relaxations with a learned potential, and not DFT (140 atoms): 32 s on one shared H100.", "rev-vdW-DF2 relaxation of a slab, 5 runs (112 to 140 atoms): 39 to 313 s each on 16 vCPUs (AMD EPYC, Intel Xeon).", "rev-vdW-DF2 single point on a slab, with a search for lower electronic states, 3 runs (112 to 140 atoms): 21 to 332 s each on 16 vCPUs (AMD EPYC, Intel Xeon).", "r²SCAN+rVV10 single point on a slab, with a search for lower electronic states, 2 runs (112 to 140 atoms): 113 to 121 s each on 16 vCPUs (AMD EPYC).", "optB88-vdW single point on a slab, with a search for lower electronic states, 2 runs (112 to 140 atoms): 41 to 153 s each on 16 vCPUs (AMD EPYC, Intel Xeon).", "RPBE single point on a slab, with a search for lower electronic states, 2 runs (112 to 140 atoms): 27 to 71 s each on 16 vCPUs (AMD EPYC).", "rev-vdW-DF2 force constants of an adsorbate by finite differences in the DFT code, 5 runs (140 atoms): 856 to 1,257 s each on 16 vCPUs (AMD EPYC, Intel Xeon)."]}